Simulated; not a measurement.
{"formula": "Ba4CaMg5", "space_group": "P4/mmm", "property": "electric field gradients and quadrupole couplings", "method": {"name": "r²SCAN", "program": "dft", "known_error": "In our tests on 74 crystals, 83 quadrupole couplings of various elements lay typically 10% from the measured ones, and within 25% four times in five, though small ones can be far off."}, "notes": ["The gradients are for atoms at rest. Vzz is the tensor's principal value of largest size. A coupling is the size of eQVzz/h, for the isotope's tabulated quadrupole moment Q (Stone, IAEA, INDC(NDS)-0833, 2021). A site's number counts its element's sites in the structure's order."], "caution": "Some of these results are doubtful; see the notes after them.", "structure": {"cell": {"a": 4.284, "c": 21.646}, "sites": [["Ba", "2g", 0, 0, 0.1881], ["Ba", "2g", 0, 0, 0.3962], ["Ca", "1a", 0, 0, 0], ["Mg", "1d", 0.5, 0.5, 0.5], ["Mg", "2h", 0.5, 0.5, 0.0792], ["Mg", "2h", 0.5, 0.5, 0.2925]], "relaxed_in": "r²SCAN", "starting_structure": "a calculated one from the Alexandria database"}, "values": {"sites": {"Ba1": {"Vzz_1e21_V_per_m2": -1.99, "asymmetry": 0.0, "isotope": "137Ba", "quadrupole_coupling_size_MHz": 11.4, "highest_NQR_line_MHz": 5.68}, "Ba2": {"Vzz_1e21_V_per_m2": -1.94, "asymmetry": 0.0, "isotope": "137Ba", "quadrupole_coupling_size_MHz": 11.1, "highest_NQR_line_MHz": 5.53}, "Ca": {"Vzz_1e21_V_per_m2": 1.38, "asymmetry": 0.0, "isotope": "43Ca", "quadrupole_coupling_size_MHz": 1.36, "highest_NQR_line_MHz": 0.291}, "Mg1": {"Vzz_1e21_V_per_m2": -0.03}, "Mg2": {"Vzz_1e21_V_per_m2": -0.11, "asymmetry": 0.0, "Vzz_axis": "along c (towards a neighbouring Mg)", "isotope": "25Mg", "quadrupole_coupling_size_MHz": 0.543, "highest_NQR_line_MHz": 0.163}, "Mg3": {"Vzz_1e21_V_per_m2": 0.04, "asymmetry": 0.0, "Vzz_axis": "along c", "isotope": "25Mg", "quadrupole_coupling_size_MHz": 0.215, "highest_NQR_line_MHz": 0.065}}}, "ground_state": {"method": "r²SCAN", "program": "dft", "energy_above_hull_meV_per_atom": 32, "magnetic_order": "none"}, "notes_on_the_results": {"notes": ["At Ba1, Ba2 and Ca, a coarser mesh of k-points may change the gradient by up to a quarter, or by 0.04 × 10²¹ V/m² where it is small.", "At Mg1 the asymmetry comes out as 0.00, with Vzz along c, and 25Mg's coupling and highest NQR line as 0.138 and 0.041 MHz. Only Vzz is given as a value, and it shows only that the gradient is near zero, since in a metal so small a one may be mostly the k-mesh's noise."]}, "run_times": {"this_property": ["r²SCAN single point with electric field gradients, 2 runs (10 atoms): 11 s (484 k-points) and 21 s (1,024 k-points) on 16 vCPUs (AMD EPYC)."]}}